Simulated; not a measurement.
{"formula": "La2IrS", "space_group": "R-3m", "property": "Mössbauer parameters", "of": {"nucleus": "193Ir"}, "method": {"name": "r²SCAN+rVV10", "program": "dft", "known_error": "These runs use's own PAW data, which differ from the ground state's."}, "notes": ["Spin–orbit coupling is left out, which can move the gradients at and beside Ir. In our tests it moved some heavy elements' by next to nothing, and Bi's in Bi₂Se₃ by over half."], "structure": {"cell": {"a": 4.119, "c": 21.319}, "sites": [["La", "6c", 0, 0, 0.2552], ["Ir", "3a", 0, 0, 0], ["S", "3b", 0, 0, 0.5]], "relaxed_in": "r²SCAN+rVV10", "starting_structure": "a calculated one from the Alexandria database"}, "values": {"sites": {"Ir": {"isomer_shift_mm_per_s": 3.89, "quadrupole_splitting_mm_per_s": -1.82, "Vzz_1e21_V_per_m2": -11.8, "asymmetry": 0, "Vzz_axis": "along c"}}}, "ground_state": {"method": "r²SCAN+rVV10", "program": "dft", "energy_above_hull_meV_per_atom": 60, "magnetic_order": "none"}, "notes_on_the_results": {"notes": ["The parameters are for atoms at rest. Velocities are for the γ ray of 73 keV. The splitting has the sign of eQVzz, for the ground level's tabulated quadrupole moment Q of +751 mb (Stone, IAEA, INDC(NDS)-0833, 2021).", "By Löwdin's projections in the DFT code, Ir's d orbitals hold 8.23 electrons, and dxy + dx²−y² − (dxz + dyz)/2 − dz² is +0.01, with z along the axis of Vzz. These counts move charge from anions to cations, so they compare only between sites with like neighbours, and to about 0.03 electron. A positive imbalance makes Vzz more positive, but uneven p orbitals, which aren't counted, often outweigh it.", "The isomer shift is against Ir metal, from the density at the nucleus by a straight line that is fitted to the measured shifts of 7 sites. So few sites make the known error itself unsure, and five of them are complex ions, which we calculated in salts of our own choice."]}, "run_times": {"this_property": ["r²SCAN+rVV10 single point with electric field gradients (4 atoms, 10,800 k-points): 1.7 min on 4 vCPUs (Intel Xeon).", "r²SCAN+rVV10 single point with electric field gradients on a coarser k-mesh as a check (4 atoms, 4,000 k-points): 55 s on 4 vCPUs (Intel Xeon).", "r²SCAN+rVV10 single point (4 atoms, 2,048 k-points): 26 s on 4 vCPUs (AMD EPYC).", "Together these used 12 vCPU-minutes."]}}